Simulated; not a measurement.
{"material": "amorphous Al₇₂Si₁₈Ca₁₀ oxide", "nominal_atomic_percent": {"Al": 28.35, "Ca": 3.94, "O": 60.63, "Si": 7.09}, "how_its_cells_were_made": "The learned potential PET-MAD-S 1.6 cooled 6 melts of about 99 atoms (starting temperature 3100 to 3500 K) at 68 to 76 K/ps, with its pressure corrected to DFT's, to 45% of their starting temperature, and then to 300 K in a few ps. VASP, in r²SCAN+rVV10 without spin, then relaxed each glass's atoms and volume at 0 K. Springs kept the hot anions from pairing. So fast a quench leaves more disorder than a real glass has, and the composition may really crystallise or unmix.", "cell": "Number 1 of 6. One cell's values scatter about the glass's.", "atoms_in_the_cell": {"Al": 28, "Ca": 4, "O": 60, "Si": 7}, "structure": {"method": "A learned potential's quench, last relaxed in r²SCAN+rVV10 by our DFT code.", "cubic_cell_side_angstrom": 10.443, "positions_angstrom": {"Al": [[9.62, 2.65, 5.62], [2.62, 5.74, 4.18], [5.53, 6.77, 0.19], [9.39, 7.73, 6.79], [3.88, 10.01, 1.76], [9.44, 1.12, 2.07], [6.22, 5.34, 6.01], [1.81, 9.23, 3.38], [4.93, 7.96, 7.56], [6.48, 4.71, 8.89], [2.56, 4.9, 0.98], [4.24, 7.66, 4.96], [9.41, 8.59, 1.96], [9.91, 4.03, 2.39], [2.57, 8.15, 9.89], [9.0, 4.7, 7.35], [8.95, 5.4, 4.52], [2.05, 7.24, 7.06], [0.53, 6.54, 1.78], [6.44, 0.97, 3.1], [1.65, 4.17, 6.53], [7.57, 2.81, 0.58], [0.88, 5.46, 9.35], [8.67, 5.66, 0.17], [5.81, 9.84, 5.76], [4.78, 2.27, 5.38], [3.84, 7.09, 2.2], [7.24, 8.66, 8.69]], "Ca": [[3.7, 0.86, 7.94], [2.13, 2.29, 3.22], [5.83, 4.34, 3.24], [7.5, 1.62, 7.63]], "O": [[5.26, 3.93, 5.57], [5.08, 6.69, 6.34], [8.96, 1.77, 10.42], [3.43, 8.43, 3.37], [1.56, 0.53, 7.23], [8.19, 3.33, 6.52], [9.58, 10.04, 0.94], [9.38, 7.07, 0.95], [4.09, 5.92, 0.78], [0.06, 3.63, 6.91], [6.44, 9.1, 7.23], [9.04, 0.95, 5.97], [6.93, 5.78, 10.26], [9.53, 10.44, 3.45], [2.98, 3.32, 7.37], [4.15, 2.63, 9.49], [2.07, 4.28, 4.83], [7.52, 10.15, 9.57], [7.21, 5.59, 4.55], [2.23, 6.09, 2.44], [5.84, 3.13, 1.13], [9.91, 10.43, 8.69], [10.03, 5.75, 3.15], [0.62, 8.23, 2.51], [1.46, 9.77, 4.97], [1.93, 9.71, 9.36], [9.48, 6.06, 6.14], [7.72, 1.63, 2.12], [5.24, 2.05, 3.69], [5.7, 7.4, 1.9], [9.58, 5.18, 9.1], [0.67, 4.84, 1.03], [3.3, 3.36, 1.53], [3.57, 8.49, 0.84], [7.9, 8.51, 2.73], [5.84, 8.4, 4.45], [3.19, 1.41, 5.4], [2.4, 0.17, 2.48], [1.49, 5.68, 7.6], [4.78, 5.0, 8.66], [0.75, 1.91, 5.04], [9.28, 3.67, 4.14], [7.24, 5.4, 7.49], [5.63, 9.94, 2.41], [5.71, 7.87, 9.26], [8.66, 7.8, 8.34], [1.42, 6.9, 10.31], [8.93, 8.79, 5.5], [7.11, 0.11, 4.56], [3.26, 7.71, 8.29], [7.11, 3.16, 9.3], [4.31, 6.1, 3.75], [4.33, 0.91, 0.75], [2.35, 4.45, 9.67], [0.67, 8.39, 7.36], [4.19, 9.09, 6.22], [8.48, 4.23, 1.27], [2.5, 7.02, 5.4], [5.53, 1.1, 6.5], [0.14, 2.41, 2.19]], "Si": [[8.76, 10.25, 4.87], [1.71, 0.76, 5.6], [8.99, 0.23, 9.99], [4.43, 2.49, 0.69], [3.58, 3.95, 8.72], [0.86, 9.84, 8.17], [6.35, 8.52, 2.91]]}}, "density": {"method": "The volume that VASP's r²SCAN+rVV10 gave after the learned potential's quench.", "known_error": "It was 4% from the measured density (root mean square) in 45 oxide glasses and dense films.", "g_per_cm3": 3.02}, "thermal_conductivity": {"method": "Calculated by the harmonic theory of Allen and Feldman, in r²SCAN+rVV10 without spin, by our plane-wave PAW DFT code. That relaxed the cell's atoms again at its volume, to 0.003 eV/Å, and found its force constants by perturbation theory, at 500 eV and Γ. They were interpolated to 4×4×4 wavevectors, with the long-ranged forces of the Born charges. A mode's diffusivity sums its couplings to the others by the heat flux, and we gave that sum's delta function a Gaussian's standard deviation of 1.5 meV, which is four spacings of the lower half of the modes. The modes have Bose–Einstein statistics, and the structure is frozen at every temperature. Anharmonicity, the long free paths of sound waves, any electrons' heat and a film's interfaces are left out.", "known_error": "It usually reads low, and it failed its check on films. For about 55 bulk oxide glasses at room temperature, it gave a median 0.8 of the measured value, and 0.65 to 1.1 for eight in ten. About a quarter of those were measured as diffusivities, which we multiplied by our own heat capacities. For 19 oxide and nitride films the median was 0.8 too, but that range was 0.5 to 1.6, and it predicted the changes between one laboratory's films no better than assuming none. In–Zn and In–Ga–Zn oxides read 0.45 to 0.75, and no oxide of Hf or Zr could be checked. Other temperatures are nearly unchecked, and the cold values can be much lower still, as Si₃N₄'s was at 100 K.", "at_300_k_w_per_m_k": 1.25, "along_x_y_and_z_at_300_k_w_per_m_k": [1.25, 1.15, 1.35], "by_temperature_w_per_m_k": {"100 K": 0.507, "150 K": 0.781, "200 K": 0.989, "250 K": 1.14, "300 K": 1.25, "400 K": 1.4, "500 K": 1.48, "600 K": 1.53}}, "dielectric_response": {"method": "Perturbation theory in r²SCAN+rVV10 by our DFT code, on a shifted 2×2×2 mesh, with the ions' part from the harmonic modes at Γ. One soft mode can dominate that part in a cell.", "known_error": "These weren't themselves checked against measurements. In 356 oxide cells both constants were a median 2% above those of a method in VASP, whose static constant erred by about 25% against measured oxides. That one was 1.6 to 1.8 times too high for five of nine films with much La or Zr, and only 0.4 to 0.6 of the four highest measured constants, those of Nb₂O₅, SrTa₂O₆, LaLuO₃ and a bismuth borate.", "electronic_dielectric_constant": 2.73, "static_dielectric_constant": 8.21, "mean_born_charges_e": {"Al": 2.74, "Ca": 2.39, "O": -1.81, "Si": 3.17}}, "run_times": ["r²SCAN+rVV10 relaxation, perturbation theory with a field and Allen–Feldman sums in our DFT code (99 atoms): 337 s on 16 vCPUs (AMD EPYC)."]}